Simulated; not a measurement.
{"formula": "La2Ir3Al9", "space_group": "C2/c", "property": "plasma frequency and Fermi velocity", "method": {"name": "r²SCAN", "program": "The DFT code and BoltzTraP2 26.3.1", "known_error": "In our tests on 28 metals, its plasma frequencies missed the measured ones by 13% in the median and were mostly too high, most of all in the magnets Fe and FeSn, at 1.7 and 2.6 times the measured."}, "notes": ["BoltzTraP2 interpolated the bands from 2414 irreducible k-points. The sums over the Fermi surface are at 300 K, without spin–orbit coupling. The plasma frequency is Drude's, unscreened. All electrons are taken to have one mean free path λ, which isn't calculated. Correlations that make electrons heavier are left out."], "structure": {"cell": {"a": 13.29, "b": 7.614, "c": 10.646, "beta": 114.72}, "sites": [["La", "8f", 0.1684, 0.0833, 0.2491], ["Ir", "4c", 0.25, 0.25, 0], ["Ir", "8f", 0.0852, 0.2443, 0.5007], ["Al", "4e", 0, 0.3749, 0.25], ["Al", "8f", 0.0599, 0.0872, 0.9283], ["Al", "8f", 0.0973, 0.4166, 0.0456], ["Al", "8f", 0.1018, 0.3181, 0.7478], ["Al", "8f", 0.2243, 0.4185, 0.432]], "relaxed_in": "r²SCAN", "starting_structure": "a calculated one from the Alexandria database"}, "values": {"plasma_frequency_eV": 3.08, "rms_fermi_velocity_1e5_m_per_s": 4.33, "resistivity_times_mean_free_path_1e-16_ohm_m2": 24.1, "lowest_plasma_frequency_eV": 2.04, "highest_plasma_frequency_eV": 3.63, "resistivity_times_mean_free_path_along_best_axis_1e-16_ohm_m2": 18.1, "resistivity_times_mean_free_path_along_worst_axis_1e-16_ohm_m2": 48.5}, "ground_state": {"method": "r²SCAN", "program": "dft", "energy_above_hull_meV_per_atom": 0, "magnetic_order": "none"}, "notes_on_the_results": {"notes": ["The plasma frequency is 3.63 eV along b, 3.35 at 3° from a and 2.04 at 3° from the normal to the ab plane, with a root mean square of 3.08. On their own k-mesh, these sums have 0.34 states per eV and atom at the Fermi level.", "The resistivity times λ is 18.1 × 10⁻¹⁶ Ω m² along b, 20.6 at 3° from a and 48.5 at 3° from the normal to the ab plane, with a harmonic mean of 24.1."]}, "run_times": {"this_property": ["r²SCAN single point with band energies, 12 runs (28 atoms, 100 k-points): from 15 s (bands at 44 k-points) to 2.1 min (bands at 805 k-points) on 16 vCPUs, summing to 14 min.", "BoltzTraP2, band interpolation and Boltzmann transport, 5 runs (28 atoms, 7 bands): from 3 s (44 irreducible k-points) to 37 s (2,414 irreducible k-points) on 4 vCPUs (AMD EPYC), summing to 56 s.", "Together these used 3.8 vCPU-hours."]}}